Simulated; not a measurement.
{"formula": "LaBO3", "space_group": "P2_1/m", "property": "point defect", "of": {"defect": "Mg on La's site"}, "method": {"name": "r²SCAN supercell at one k-point, searched from several starting structures in PBEsol, corrected for its size, and set against HSE06's band edges", "program": "VASP 6.6.1, with our DFT code for the band edges and the permittivity, and pydefect 0.10.1 for the correction", "known_error": "Twenty-four acceptors' levels were 0.26 eV from measured ones on average, and mostly too deep, and localised holes were up to 0.8 eV too deep; formation energies were 0.5 eV off for Schottky and Frenkel pairs, nearly all in halides, and a like calculation of neutral oxygen vacancies was 0.8 eV off."}, "notes": ["Charges from +3 to −1 were calculated, in a supercell of 60 atoms whose images lie 10.0 Å apart. There, at one mean-value k-point, away from Γ, VASP relaxed 18 defect structures with PBEsol, and then, with r²SCAN, the best at each charge that the defect held. A relaxation stops, often at its first step in the second functional, once it is predicted to gain under 4 meV more in the first or 8 meV in the second, and that gain is counted. One that runs out of steps may have up to 50 meV left. The size correction (after Kumagai and Oba) uses a static permittivity of 11.9 to 17.5 by axis.", "The remaining notes are on the crystal's structure and ground state.", "A real form can lie above another if it is made at high pressure or temperature. DFT can also misrank two forms, as r²SCAN puts rutile above anatase, and hcp Co above bcc.", "The gap in r²SCAN is typically 20 to 30% too narrow, by our tests."], "caution": "Some of these results are doubtful; see the notes after them.", "structure": {"cell": {"a": 4.188, "b": 5.09, "c": 6.339, "beta": 107.87}, "sites": [["La", "2e", 0.12, 0.25, 0.2756], ["B", "2e", 0.4974, 0.25, 0.753], ["O", "2e", 0.8264, 0.25, 0.8836], ["O", "4f", 0.3421, 0.0173, 0.6721]], "relaxed_in": "r²SCAN", "starting_structure": "a measured one from the Crystallography Open Database"}, "values": {"host_band_gap_eV": 6.25, "stable_charges": [0, -1], "further_charges_may_be_stable": true, "transition_levels": [{"charges": "0/-1", "above_valence_band_eV": 1.27, "below_conduction_band_eV": 4.99, "kind": "hole localised at the defect"}], "formation_energy_with_fermi_level_at_valence_band_top_eV": {"0": 2.66, "-1": 3.92}, "formation_energy_with_fermi_level_in_mid_gap_eV": 0.8, "growth_for_these_energies": {"favours_the_defect": "most", "chemical_potentials_from_elements_at_0_K_eV": {"Mg": -4.97, "La": -8.23}, "in_equilibrium_with": ["O₂ gas at 1000 K and 1 bar", "solid Mg₂B₂O₅ from the Materials Project"]}, "unpaired_electrons": {"0": 1, "-1": 0}, "capture_of_a_carrier": {"charge_before": 0, "captures": "electron", "zero_phonon_line_eV": 4.99, "relaxation_energy_eV": 1.58, "mean_phonon_energy_meV": 75, "huang_rhys_factor": null, "classical_barrier_to_nonradiative_capture_eV": 1.84, "emission_peak_if_radiative_eV": 3.41, "emission_width_at_300_K_eV": 0.85}}, "ground_state": {"method": "r²SCAN", "program": "our DFT code", "energy_above_hull_meV_per_atom": 16, "magnetic_order": "none"}, "notes_on_the_results": {"notes": ["Aligned by the mean electrostatic potential, HSE06's valence-band top lies 0.76 eV below r²SCAN's, and its conduction-band bottom 0.71 eV above r²SCAN's, whose gap is 4.78 eV with the supercell's settings. Unless it is said below, a deep level stays put while those edges move, so its depth changes by that edge's shift.", "At the level (0/−1) the hole is localised on a single O (one with 1 B and 2 La neighbours). Its energy is taken from the orbital that it empties, in the distorted cell with that orbital filled, since r²SCAN would spread it out, and moves with the valence-band top from r²SCAN to HSE06. It isn't known whether the defect can turn positive, since no starting structure put a second hole into the first one's distortion.", "At a charge of −1, it has 5 O at 2.00 to 2.83 Å, where La had 9 O at 2.41 to 2.77 Å (of which 4 O are now 3.06 to 3.52 Å away), and lies 0.7 Å off the site. At a charge of 0 the defect has the localised hole. 68% of its orbital is on one O, with 18% on another O nearby. The first O's bond to B, of 1.36 Å, lengthens by 0.03 Å, and its 2 bonds to La, of 2.43 to 2.63 Å, lengthen by between 0.85 and 0.94 Å. The O moves 1.01 Å relative to those neighbours.", "At a charge of 0 the defect can capture an electron from the conduction-band bottom, which frees 4.99 eV. The atoms then move, by 11.6 amu^½ Å in mass-weighted distance, and give 1.58 eV to phonons, so the emission peaks at 3.41 eV. Of that relaxation, 0.45 eV is the correction for the cell's size, mostly for the ions' polarisation beyond it. The motion and its forces are only those within the cell. By the forces that set off that motion, the phonons' mean energy is 75 meV, and so the Huang–Rhys factor is 21. That makes the band 0.81 eV wide at half its height in the cold, and 0.85 eV at 300 K. The two states' parabolas cross 1.8 eV up, which is the classical barrier to capture without light. Any error in HSE06's gap passes into these energies. Stiff modes rule the phonons' mean energy, and far softer ones the atoms' motion, so that Huang–Rhys factor can't be trusted. In our tests in GaN, this method's emission peaks were 0.15 to 0.9 eV too low.", "Much of the conduction-band bottom lies on La, whose 4f levels r²SCAN misplaces, so the defect's levels are less sure than usual.", "These further numbers aren't settled. A state at a charge of +2 isn't counted, since this method can't put a further, loosely held hole on the same footing as the trapped first one. If it is counted, then by r²SCAN's own states, at +2, +1, 0 and −1, without the trapped one, (+2/0) lies 0.10 eV above the valence-band top. A carrier in a wide orbital is counted from its band edge there, and moves with it from r²SCAN to HSE06. The energy of so spread a hole depends on the cell. At its one k-point, the perfect crystal's highest filled level lies 0.27 eV below the valence-band top.", "By this method a hole also traps itself in the perfect crystal, by 0.56 eV, so no more than the rest of its depth binds it to the defect.", "O₂ is taken as no richer than at 1000 K and 1 bar, and all else is at 0 K. With the Fermi level less than 2.33 eV below the conduction-band bottom its energy is below zero, so it would form until it had pushed the Fermi level back.", "Only the nearest neighbours are listed, so longer bonds may be left out. HSE06 often makes so wide a gap too narrow, by a few tenths of an eV or, in the widest, by over 2 eV, so levels may lie further from one edge or both than is given, and one just inside the true gap may be missed. The edges' error also passes into the formation energies of charged states, and of those with a shallow or localised carrier.", "The remaining notes are on the crystal's structure and ground state.", "The crystal lies 16 meV per atom above another structure of this formula, a measured one (COD 2208746) in space group Pnma."]}, "run_times": {"this_property": ["Our DFT code, r²SCAN single point (10 atoms, 72 k-points): 7 s on 4 vCPUs (AMD EPYC).", "Our DFT code, HSE06 single point with band energies (10 atoms, 40 k-points, bands at 3 k-points): 35 s on 16 vCPUs (AMD EPYC).", "Our DFT code, r²SCAN single point with band energies (10 atoms, 144 k-points, bands at 4 k-points): 9 s on 4 vCPUs (AMD EPYC).", "Our DFT code, r²SCAN DFPT Γ-point phonons, permittivity and Born charges with their ground state (10 atoms, 72 k-points, further k-points of its own for the field's response): 13 s on 16 vCPUs (AMD EPYC).", "pydefect, finite-size charge corrections, 35 runs: 2 to 4 s each on 4 vCPUs, summing to 83 s.", "Its runs, timed or not, include those on the perfect crystal, and any on an element, but not those behind its hull of competing phases."]}}